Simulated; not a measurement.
{"material": "amorphous SiO₂/largely crystalline HfO₂ with an oxide layer of 75% Pr and 25% Ba", "family": "dipole layers between amorphous silica and largely crystalline hafnia", "design": {"dopant": "Ba", "codopant": "Pr", "share": 75}, "added_cations_1e14_per_cm2": {"Ba": 1.81, "Pr": 5.44}, "method": "Learned potentials made this structure. NEP89 quenched the two films, and PET-MAD relaxed them, and then, with every mass set to 25 u, melted the middle of the stack at 5000 K, held it at 3200 K for 4.5 ps, cooled it to 1400 K in 9 ps and then to 100 K, and relaxed it. r²SCAN in our DFT code at 500 eV (PAW, Γ point, dipole correction) then relaxed it for up to 12 steps, towards 0.12 eV/Å. Atoms tagged 0 stayed where the potentials put them, and those tagged 2 moved as one body. The undoped stacks' and crystalline oxides' values were calculated beforehand in our DFT code, with the same PAW files. A threshold shift is the vacuum step of a blank, which is the same stack with a layer of HfO₂, less this stack's. The learned potential is poor for open 4f shells, so it melted La in place of Pr, and only the DFT relaxation tells the two apart. There Pr is trivalent, with its 4f electrons held in the core, so their levels are left out of the gap.", "check_against_measurements": "This method missed its check: for six elements, differences between mean shifts were 0.32 V off, where 0.25 was allowed and predicting no change gives 0.44. That supports a large change's direction, and not its size. The other quantities are unchecked. No measured shift was compared for Ba. No measured shift was compared for Pr.", "limits": "There is no silicon channel, gate metal or fixed charge, and the layer was put at the interface by hand. The potentials have no explicit long-range electrostatics. PET-MAD's energies favour large dipoles more than r²SCAN's do, so it probably exaggerates differences between layers. The slab's free faces can set its gap. The melt's height is fixed by an assumed volume for each oxide, which the added thickness mostly repeats.", "note": "This is one small glass. Its step scatters from glass to glass by 0.6 to 1.2 V, depending on the layer, so only the mean of many is a prediction. A state's shares are as our DFT code divides it among the atoms, and another division would give other shares.", "caution": "Some of these results are doubtful; see the notes after them.", "zero_of_the_shifts": "The blank only adds HfO₂ to HfO₂, which should shift nothing, yet its vacuum step lies 0.26 ± 0.05 V from that of the stack with no layer, for an unknown cause. So the zero of these shifts is unsure by about that much, and those from the blank were mostly more negative than the measured ones.", "threshold_shift_of_all_cells_V": {"mean": -0.905, "standard_error": 0.081, "cells": 128, "mean_from_the_stack_with_no_layer": -0.641}, "r2SCAN": {"vacuum_step_hafnia_less_silica_eV": -1.42, "slab_gap_eV": 4.103, "highest_filled_state_shares": {"O": 0.95, "Si": 0.03, "Hf": 0.01, "Ba": 0.0, "Pr": 0.02}, "lowest_empty_state_shares": {"O": 0.39, "Si": 0.0, "Hf": 0.6, "Ba": 0.0, "Pr": 0.01}, "threshold_shift_V": 0.873, "largest_force_left_eV_per_angstrom": 0.053, "dopants": {"Ba": {"effective_coordination_number": 4.21, "oxygen_bond_angstrom": 2.657, "share_of_its_oxygens_on_Si": 0.7, "share_of_its_oxygens_on_Hf": 0.5}, "Pr": {"effective_coordination_number": 5.68, "oxygen_bond_angstrom": 2.423, "share_of_its_oxygens_on_Si": 0.37, "share_of_its_oxygens_on_Hf": 0.63}}, "Si_O_Si_bridges": 41, "oxygens_on_one_Si": 14, "O_O_bonds": 0}, "structure_from_the_learned_potentials": {"cell_angstrom": [10.5, 10.5, 30.0], "elements": "O O Si Si O O O O O Si O O O Si Si Si O O Si O Si O O Si O Si O Si O O O O O O O Si Si O Si O Si Si Si O O O Si Si O Si O O O O Si O O Si O O O O O O Si O O O O O Si O Hf O O O O Hf Hf Hf O O O O O Hf O Hf O Hf O O O O Hf Hf O O Hf O O O Hf Hf Hf O O O O Hf O O Hf O O Hf Hf O O O O O O O O Hf O Hf O O O O Hf O O O Hf Hf O Hf O O Hf O Ba Pr O Pr Ba O O Pr Pr O O Pr O O O O O O Pr", "tags": "0101110001010011111010110011101101100000001000010100000110111011010100112212122211112121211122221212111212221122211211221221111211121221222112121111111111111111111", "positions_angstrom": [[4.548, 9.423, 6.464], [9.762, 3.728, 9.496], [1.286, 8.733, 9.073], [0.871, 0.923, 10.092], [4.743, 10.368, 11.26], [4.586, 2.513, 11.015], [8.358, 1.677, 8.634], [8.595, 7.397, 7.928], [8.01, 4.345, 7.74], [3.312, 2.464, 9.999], [7.079, 8.586, 5.975], [10.146, 1.323, 11.046], [4.397, 6.359, 8.851], [4.321, 5.8, 7.355], [4.159, 8.926, 11.593], [7.428, 9.647, 15.086], [8.863, 8.675, 10.316], [9.678, 2.757, 15.164], [9.728, 4.777, 10.742], [0.946, 1.65, 8.617], [9.316, 7.424, 9.419], [2.76, 8.645, 8.386], [6.484, 1.079, 10.054], [4.077, 6.866, 10.374], [8.089, 6.135, 5.748], [7.242, 4.876, 6.395], [3.443, 9.122, 13.003], [5.567, 1.26, 11.356], [2.255, 1.502, 10.776], [6.336, 0.711, 5.492], [8.593, 8.617, 15.55], [3.043, 8.138, 10.648], [6.229, 2.314, 7.532], [6.322, 5.173, 18.74], [2.128, 3.934, 12.753], [0.662, 1.818, 7.006], [0.393, 9.435, 6.399], [3.767, 2.085, 8.466], [6.037, 2.273, 5.934], [2.039, 2.406, 6.43], [8.977, 3.139, 8.203], [6.831, 1.205, 8.532], [0.685, 10.04, 14.764], [0.237, 0.528, 6.1], [6.647, 10.227, 7.911], [4.456, 2.57, 5.793], [3.451, 2.866, 7.049], [3.692, 10.022, 14.395], [1.895, 8.942, 5.957], [2.214, 4.705, 11.345], [9.952, 2.892, 6.921], [6.951, 3.549, 5.423], [3.434, 4.455, 7.331], [9.718, 8.455, 5.805], [8.378, 7.651, 6.34], [5.244, 7.678, 11.247], [2.601, 3.896, 9.988], [3.227, 8.516, 6.812], [2.188, 0.154, 14.658], [0.744, 5.316, 11.085], [6.477, 9.94, 16.419], [3.613, 6.975, 6.484], [8.54, 1.558, 17.273], [8.113, 0.672, 14.844], [6.135, 9.835, 6.414], [8.889, 6.07, 10.249], [0.512, 7.299, 9.25], [10.4, 0.024, 13.437], [0.296, 9.447, 8.012], [5.799, 5.492, 6.789], [9.216, 1.336, 15.834], [1.143, 9.834, 10.244], [1.452, 0.103, 23.048], [5.287, 8.857, 22.568], [6.206, 9.004, 18.815], [0.084, 0.107, 24.52], [1.277, 7.025, 20.743], [9.289, 1.852, 24.148], [1.452, 7.103, 23.046], [9.289, 8.851, 24.15], [5.716, 4.212, 15.777], [8.65, 8.752, 18.304], [3.98, 3.53, 20.707], [1.017, 0.252, 20.847], [5.332, 7.106, 24.526], [7.382, 7.09, 18.739], [8.144, 0.102, 24.576], [5.348, 5.074, 20.519], [2.564, 1.853, 22.764], [10.361, 5.343, 20.477], [6.486, 3.49, 20.974], [3.672, 1.96, 18.854], [0.085, 7.106, 24.521], [8.144, 3.603, 24.575], [4.036, 8.851, 24.151], [6.701, 7.103, 23.053], [6.089, 7.08, 17.075], [0.037, 5.359, 22.563], [2.618, 3.646, 19.175], [7.812, 1.853, 22.764], [4.633, 0.796, 14.51], [0.018, 0.355, 16.049], [4.957, 5.33, 17.216], [1.452, 3.603, 23.047], [5.117, 9.063, 20.517], [8.143, 7.102, 24.577], [5.332, 0.105, 24.525], [7.813, 5.354, 22.763], [3.431, 3.951, 17.292], [5.128, 1.806, 20.4], [7.815, 8.852, 22.764], [5.333, 3.605, 24.527], [4.036, 5.352, 24.153], [3.838, 10.424, 17.203], [1.22, 3.659, 20.954], [4.037, 1.852, 24.153], [7.58, 0.16, 18.479], [6.152, 7.086, 20.738], [0.038, 8.857, 22.564], [5.286, 5.358, 22.569], [3.662, 8.437, 19.121], [0.084, 3.604, 24.519], [2.892, 3.604, 24.575], [6.178, 1.548, 18.654], [3.72, 5.578, 19.351], [10.352, 2.035, 20.37], [0.335, 5.991, 16.063], [6.701, 0.102, 23.053], [3.921, 0.137, 20.619], [0.863, 8.292, 18.17], [9.029, 0.593, 19.805], [2.892, 0.102, 24.575], [9.941, 7.711, 16.678], [0.037, 1.858, 22.562], [2.565, 8.853, 22.76], [1.014, 2.271, 18.733], [9.288, 5.353, 24.149], [6.7, 3.603, 23.053], [5.286, 1.858, 22.569], [4.772, 8.653, 17.125], [8.736, 6.22, 17.514], [2.891, 7.103, 24.574], [2.288, 6.953, 18.796], [2.564, 5.353, 22.762], [2.368, 6.596, 14.586], [0.357, 2.441, 12.973], [1.061, 5.227, 18.762], [4.876, 1.889, 16.602], [6.916, 3.794, 13.492], [0.761, 8.486, 15.155], [6.622, 1.546, 12.496], [8.413, 10.106, 11.996], [2.281, 0.131, 18.793], [3.466, 5.761, 11.408], [6.982, 9.249, 13.603], [9.883, 4.252, 17.234], [6.494, 0.071, 20.902], [3.445, 6.842, 17.021], [4.081, 8.697, 15.255], [9.38, 3.757, 19.739], [9.2, 4.04, 12.095], [8.92, 6.721, 20.205], [10.02, 8.884, 20.274]]}, "structure_after_r2SCAN": {"cell_angstrom": [10.5, 10.5, 30.0], "elements": "O O Si Si O O O O O Si O O O Si Si Si O O Si O Si O O Si O Si O Si O O O O O O O Si Si O Si O Si Si Si O O O Si Si O Si O O O O Si O O Si O O O O O O Si O O O O O Si O Hf O O O O Hf Hf Hf O O O O O Hf O Hf O Hf O O O O Hf Hf O O Hf O O O Hf Hf Hf O O O O Hf O O Hf O O Hf Hf O O O O O O O O Hf O Hf O O O O Hf O O O Hf Hf O Hf O O Hf O Ba Pr O Pr Ba O O Pr Pr O O Pr O O O O O O Pr", "tags": "0101110001010011111010110011101101100000001000010100000110111011010100112212122211112121211122221212111212221122211211221221111211121221222112121111111111111111111", "positions_angstrom": [[4.548, 9.423, 6.464], [9.784, 3.712, 9.49], [1.286, 8.733, 9.073], [0.85, 0.918, 10.081], [4.643, 10.366, 11.213], [4.578, 2.471, 11.05], [8.358, 1.677, 8.634], [8.595, 7.397, 7.928], [8.01, 4.345, 7.74], [3.322, 2.451, 10.008], [7.079, 8.586, 5.975], [10.114, 1.266, 11.043], [4.397, 6.359, 8.851], [4.321, 5.8, 7.355], [4.11, 8.904, 11.539], [7.447, 9.271, 14.976], [8.879, 8.65, 10.317], [9.64, 2.466, 15.059], [9.79, 4.756, 10.741], [0.946, 1.65, 8.617], [9.323, 7.401, 9.423], [2.76, 8.645, 8.386], [6.447, 1.074, 10.038], [4.066, 6.852, 10.36], [8.089, 6.135, 5.748], [7.242, 4.876, 6.395], [3.415, 9.023, 12.962], [5.553, 1.199, 11.354], [2.197, 1.558, 10.797], [6.336, 0.711, 5.492], [8.581, 8.195, 15.412], [2.981, 8.081, 10.634], [6.229, 2.314, 7.532], [6.325, 4.788, 18.656], [2.147, 3.918, 12.73], [0.662, 1.818, 7.006], [0.393, 9.435, 6.399], [3.767, 2.085, 8.466], [6.037, 2.273, 5.934], [2.039, 2.406, 6.43], [8.977, 3.139, 8.203], [6.831, 1.205, 8.532], [0.742, 9.811, 14.729], [0.237, 0.528, 6.1], [6.647, 10.227, 7.911], [4.456, 2.57, 5.793], [3.451, 2.866, 7.049], [3.747, 9.775, 14.403], [1.895, 8.942, 5.957], [2.253, 4.694, 11.326], [9.952, 2.892, 6.921], [6.951, 3.549, 5.423], [3.434, 4.455, 7.331], [9.718, 8.455, 5.805], [8.378, 7.651, 6.34], [5.229, 7.722, 11.147], [2.657, 3.903, 9.97], [3.227, 8.516, 6.812], [2.259, -0.117, 14.779], [0.804, 5.328, 11.032], [6.544, 9.564, 16.339], [3.613, 6.975, 6.484], [8.493, 1.253, 17.142], [8.169, 0.288, 14.722], [6.135, 9.835, 6.414], [8.921, 6.036, 10.257], [0.512, 7.299, 9.25], [10.521, -0.127, 13.39], [0.296, 9.447, 8.012], [5.799, 5.492, 6.789], [9.21, 1.022, 15.725], [1.184, 9.846, 10.233], [1.434, -0.316, 22.952], [5.268, 8.438, 22.473], [6.23, 8.6, 18.717], [0.065, -0.312, 24.425], [1.269, 6.61, 20.641], [9.271, 1.433, 24.053], [1.433, 6.684, 22.951], [9.271, 8.432, 24.055], [5.764, 3.808, 15.781], [8.67, 8.348, 18.178], [3.979, 3.136, 20.629], [1.014, -0.17, 20.756], [5.314, 6.687, 24.431], [7.4, 6.682, 18.624], [8.125, -0.317, 24.481], [5.346, 4.672, 20.428], [2.546, 1.434, 22.669], [10.381, 4.942, 20.388], [6.482, 3.084, 20.874], [3.698, 1.573, 18.778], [0.066, 6.686, 24.426], [8.125, 3.184, 24.48], [4.018, 8.432, 24.056], [6.682, 6.684, 22.957], [6.108, 6.678, 16.966], [0.018, 4.94, 22.468], [2.626, 3.237, 19.101], [7.794, 1.434, 22.669], [4.696, 0.54, 14.511], [0.014, 0.079, 16.009], [4.954, 4.96, 17.146], [1.433, 3.184, 22.952], [5.139, 8.647, 20.422], [8.125, 6.683, 24.482], [5.314, -0.314, 24.43], [7.794, 4.935, 22.668], [3.446, 3.546, 17.209], [5.142, 1.397, 20.314], [7.796, 8.433, 22.669], [5.314, 3.186, 24.432], [4.018, 4.933, 24.058], [3.894, 10.019, 17.14], [1.221, 3.243, 20.858], [4.018, 1.432, 24.058], [7.6, -0.24, 18.327], [6.159, 6.682, 20.655], [0.019, 8.438, 22.469], [5.268, 4.938, 22.474], [3.662, 8.016, 19.062], [0.065, 3.185, 24.424], [2.873, 3.185, 24.48], [6.196, 1.122, 18.578], [3.724, 5.184, 19.24], [10.364, 1.605, 20.26], [0.396, 5.673, 15.979], [6.683, -0.317, 22.958], [3.933, -0.275, 20.522], [0.882, 7.95, 18.104], [9.059, 0.172, 19.654], [2.873, -0.317, 24.48], [9.959, 7.36, 16.568], [0.018, 1.439, 22.467], [2.547, 8.434, 22.665], [1.04, 1.837, 18.641], [9.27, 4.934, 24.054], [6.682, 3.184, 22.957], [5.267, 1.439, 22.474], [4.804, 8.279, 17.026], [8.741, 5.824, 17.382], [2.872, 6.684, 24.479], [2.296, 6.559, 18.657], [2.546, 4.934, 22.667], [2.378, 6.386, 14.433], [0.441, 2.336, 12.92], [1.082, 4.817, 18.658], [4.873, 1.576, 16.598], [7.141, 3.556, 13.63], [0.748, 8.239, 15.074], [6.65, 1.384, 12.48], [8.446, 10.026, 12.042], [2.333, -0.28, 18.745], [3.509, 5.741, 11.42], [6.962, 8.947, 13.494], [9.923, 3.874, 17.183], [6.49, -0.342, 20.825], [3.453, 6.486, 16.903], [4.167, 8.376, 15.138], [9.419, 3.351, 19.612], [9.356, 3.976, 12.106], [8.944, 6.311, 20.08], [10.05, 8.464, 20.15]]}, "notes_on_the_results": {"known_limit": "Where our DFT code holds a lanthanide's 4f shell in the core, it uses pslibrary's PAW files with an added f projector. That projector was set by agreement with VASP, so a repeat in VASP isn't wholly independent. "}, "run_times": ["melt and quench of 2 cells with the learned potential PET-MAD, 64 runs (163 atoms): 4,009 to 5,451 s each on 4 vCPUs (AMD EPYC).", "r²SCAN relaxation in our DFT code, 128 runs (163 atoms): 138 to 1,197 s each on 16 vCPUs (AMD EPYC, Intel Xeon).", "HSE06 single point in our DFT code, 4 runs (163 atoms): 580 to 788 s each on 16 vCPUs (AMD EPYC)."]}